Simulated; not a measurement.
{"formula": "Ti2VPd", "space_group": "P4/mmm", "property": "electron–phonon coupling and superconductivity", "method": {"name": "An attempt at harmonic phonons and their coupling to the electrons by linear response in r²SCAN, without spin–orbit coupling, and then at the isotropic Eliashberg equations, with an assumed μ* of 0.13, the conventional value (arXiv:cond-mat/9604124), which we take at the phonons' root mean square energy", "program": "dft", "known_error": "In our tests on 39 superconductors it gave 0.3 to 5.5 times the measured transition temperature, and typically 1.3 times, on 20 its λ was typically 1.5 times the value inferred from experiment, and a few metals that hardly superconduct, or don't, got transitions of up to 12 K."}, "notes": ["With an eighth of the points on the mesh for the Fermi surface, λ comes out within 1%, and the transition within 0.1 K. The full mesh's density of states is within 3% of the converged one. The phonons' own mesh wasn't refined. At q = (0, 0, 0.5), q = (0.5, 0, 0), q = (0.5, 0, 0.5) and q = (0.5, 0.5, 0) in the reciprocal axes of the cell that is given, where a distortion would double the primitive cell, the phonons are merely interpolated, so an instability there could be missed.", "In our test, V and two compounds of Ni got three to five times their measured transitions, and other crystals that are rich in V, Cr or Ni may too.", "The remaining notes are on the crystal's structure and ground state.", "A non-collinear magnetic order, of which none was calculated, may be lower.", "r²SCAN can give a metal moments that are too large, or that the real one lacks, and can choose the wrong order."], "caution": "Some of these results are doubtful; see the notes after them.", "structure": {"cell": {"a": 3.129, "c": 6.278}, "sites": [["Ti", "2g", 0, 0, 0.2406], ["V", "1c", 0.5, 0.5, 0], ["Pd", "1d", 0.5, 0.5, 0.5]], "relaxed_in": "r²SCAN", "starting_structure": "a calculated one from the Open Quantum Materials Database"}, "values": {"electron_phonon_coupling_lambda": null, "superconducting_temperature_K": null}, "ground_state": {"method": "r²SCAN", "program": "dft", "energy_above_hull_meV_per_atom": 0, "magnetic_order": "antiferromagnetic"}, "notes_on_the_results": {"notes": ["No value is given. The ground state has moments, which a run in PBEsol didn't keep, and this calculation is of the crystal without them.", "The run's numbers follow all the same. They may be far off.", "The DFT code relaxed the crystal again in r²SCAN, where its volume is 1.4% smaller and its cell's proportions change by 2%. Linear response gave its harmonic phonons and their coupling to the electrons, on a mesh that stands for a supercell 11 Å wide. The electrons' smearing of 0.4 eV, with which the phonons were calculated, can hide a weak charge-density wave. For the sums over the Fermi surface, the phonons and their coupling were interpolated onto a much denser mesh.", "Coupling: λ = 0.52, with 0.83 states per eV per atom at r²SCAN's Fermi level. The phonons that couple have a logarithmic mean of 19.0 meV and a root mean square of 22.5 meV, so λ⟨ω²⟩ = 264 meV². That product goes inversely as the mass of the atoms that move, so it weighs light atoms most, and compares the strength of scattering only between crystals of like masses. The highest phonon is 39.1 meV.", "Phonons under 21.0 meV give half of λ. By wavevector, the 44% of the zone that couples most strongly gives half. The three lowest of the 12 branches give 27%. By the atoms that move, Ti gives 0.22, V gives 0.17 and Pd gives 0.13.", "Transition: the isotropic Eliashberg equations give 1.7 K with an assumed repulsion of μ* = 0.13 at the phonons' root mean square energy, 2.8 K with 0.10 and 0.91 K with 0.16. McMillan's formula gives 2.0 K, and Allen and Dynes's 2.0 K.", "The anisotropic equations, which let the gap vary over the Fermi surface as it can in a clean crystal, and follow the density of states away from the Fermi level, give 1.9 K. At a quarter of that temperature, the middle 90% of the states at the Fermi level have gaps of 0.20 to 0.37 meV, a spread of 59% of their mean.", "The coupling makes the electrons 1 + λ = 1.52 times as heavy, and with that their heat capacity over the temperature is γ = 11.91 mJ/(mol K²) per formula unit. The bands alone give a plasma energy of E = 4.8 eV and a Fermi speed of v = 0.40 × 10⁶ m/s, in the mean over directions. Without defects, the London penetration depth is then ħc√(1 + λ)/E = 51 nm. Mitrović's fit gives a superconducting gap of Δ = 0.259 meV for the isotropic transition, and so a coherence length of ħv/(πΔ(1 + λ)) = 212 nm.", "The remaining notes are on the crystal's structure and ground state.", "In its magnetic order, a distortion strains the crystal by up to 0.2% and shifts atoms by up to 0.04 Å, which is averaged out in the structure that is given."]}, "run_times": {"this_property": ["r²SCAN single point (4 atoms, 150 k-points): 2 s on 4 vCPUs (AMD EPYC 9R45).", "r²SCAN relaxation, 2 runs (4 atoms): 19 s (576 k-points, 6 steps) and 21 s (3,388 k-points, 4 steps) on 4 vCPUs (Intel Xeon).", "r²SCAN DFPT electron–phonon coupling with its ground state, Boltzmann resistivity and Eliashberg equations (4 atoms, 486 k-points, 18-point q-mesh, 9,216-point fine k- and q-mesh): 35 min on 16 vCPUs (Intel Xeon).", "Together these used 9.4 vCPU-hours."]}}